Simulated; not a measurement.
{"formula": "Mg2Al2Se5", "space_group": "P-3m1", "property": "point defect", "of": {"defect": "Tb on Mg's site"}, "method": {"name": "r²SCAN+rVV10 supercell at one k-point, searched from several starting structures in PBEsol, corrected for its size, and set against HSE06's band edges, with the 4f electrons of Tb held in the core, as many as Tb³⁺ has", "program": "VASP 6.6.1, with our DFT code for the band edges and the permittivity, and pydefect 0.10.1 for the correction", "known_error": "This sort of defect wasn't checked systematically, but donors' levels deeper than 0.1 eV were 0.4 eV from measured ones on average, and anion vacancies' 0.6 eV; any level at which the 4f shell of Tb gains or loses an electron is missing, and so is any charge that needs one; formation energies were 0.5 eV off for Schottky and Frenkel pairs, nearly all in halides, and a like calculation of neutral oxygen vacancies was 0.8 eV off."}, "notes": ["Charges from +1 to −1 were calculated, in a supercell of 63 atoms whose images lie 10.2 Å apart. There, at one mean-value k-point, away from Γ, VASP relaxed ten defect structures with PBEsol, and then, with r²SCAN+rVV10, the best at each charge that the defect held. A relaxation stops, often at its first step in the second functional, once it is predicted to gain under 4 meV more in the first or 8 meV in the second, and that gain is counted. One that runs out of steps may have up to 50 meV left. The size correction (after Kumagai and Oba) uses a static permittivity of 7.3 to 10.5 by axis.", "Only the nearest neighbours are listed, so longer bonds may be left out.", "The remaining notes are on the crystal's structure and ground state.", "The gap in r²SCAN+rVV10 is typically 20 to 30% too narrow, by our tests."], "caution": "Some of these results are doubtful; see the notes after them.", "values": {"host_band_gap_eV": 2.13, "stable_charges": [1, 0], "further_charges_may_be_stable": true, "transition_levels": [{"charges": "+1/0", "above_valence_band_eV": null, "below_conduction_band_eV": null}], "formation_energy_with_fermi_level_at_valence_band_top_eV": {"+1": -1.29, "0": null}, "formation_energy_with_fermi_level_in_mid_gap_eV": -0.23, "growth_for_these_energies": {"favours_the_defect": "most", "chemical_potentials_from_elements_at_0_K_eV": {"Tb": -2.97, "Mg": -1.24}, "in_equilibrium_with": ["the phases into which the crystal would decompose, in its place", "elemental Al", "solid MgSe from the Materials Project", "solid MgAl₂Se₄ (structure by analogy)", "solid Tb₂Se₃ from the Materials Project"]}}, "structure": {"cell": {"a": 3.873, "c": 16.034}, "sites": [["Mg", "2d", "1/3", "2/3", 0.099], ["Al", "2d", "1/3", "2/3", 0.67], ["Se", "1a", 0, 0, 0], ["Se", "2d", "1/3", "2/3", 0.3956], ["Se", "2d", "1/3", "2/3", 0.8126]], "relaxed_in": "r²SCAN+rVV10", "starting_structure": "a calculated one from the Materials Project"}, "ground_state": {"method": "r²SCAN+rVV10", "program": "our DFT code", "energy_above_hull_meV_per_atom": 17, "magnetic_order": "none"}, "notes_on_the_results": {"notes": ["Aligned by the mean electrostatic potential, HSE06's valence-band top lies 0.30 eV below r²SCAN+rVV10's, and its conduction-band bottom 0.02 eV above r²SCAN+rVV10's, whose gap is 1.81 eV with the supercell's settings. Unless it is said below, a deep level stays put while those edges move, so its depth changes by that edge's shift.", "The level (+1/0) isn't settled: at a charge of 0, the search for a trapped electron found only one that has at most a quarter of its orbital on any one atom, and whose depth this method can't give. It isn't known whether the defect can turn negative.", "At a charge of +1, it has 6 Se at 2.80 Å, where Mg had 6 Se at 2.65 to 2.74 Å.", "These energies put the crystal 17 meV per atom above its competing phases of other formulas, which is within the functional's error, so it is taken as level with them, which narrows the chemical potentials' range or fixes them.", "The 4f electrons of Tb are held in the core, so any band edge, level or trapping that they would bring is left out. At a charge of −1 the extra electrons spread widely from each of the search's usual starting structures that settled in PBEsol, whose conduction band lies too low. So four distorted starting structures were relaxed again at a k-point where that band lies 0.25 eV higher. None gave a settled structure with those electrons localised in the gap. A DX centre isn't ruled out.", "These further numbers aren't settled. At a charge of 0 the search for a trapped electron found one that is bound by 0.10 eV, but only 18% of it lies on its leading atom. The distortion that traps the electron costs 0.85 eV, so that its light would peak at 1.19 eV.", "These numbers aren't settled, and are only for information. With the Fermi level at the valence-band top, the formation energy came out at 0.81 eV or less at a charge of 0. A bound isn't a run's energy, but that of the next charge with a weakly bound carrier added.", "With the Fermi level less than 1.29 eV above the valence-band top its energy is below zero, so it would form until it had pushed the Fermi level back."]}, "run_times": {"this_property": ["Our DFT code, r²SCAN single point, 2 runs (9 atoms): 9 s (72 k-points) and 9 s (225 k-points) on 4 vCPUs (AMD EPYC).", "Our DFT code, r²SCAN single point with band energies, 2 runs (9 atoms, 72 k-points): 9 s (bands at 3 k-points) and 12 s (bands at 55 k-points) on 4 vCPUs (AMD EPYC).", "Our DFT code, HSE06 single point with band energies (9 atoms, 72 k-points, bands at 1 k-point): 37 s on 16 vCPUs (AMD EPYC).", "Our DFT code, r²SCAN single point with band energies (9 atoms, 144 k-points, bands at 4 k-points): 7 s on 4 vCPUs (AMD EPYC).", "Our DFT code, r²SCAN DFPT Γ-point phonons, permittivity and Born charges with their ground state (9 atoms, 98 k-points, 300-point k-mesh for the density and further k-points of its own for the field's response): 44 s on 16 vCPUs (AMD EPYC).", "pydefect, finite-size charge corrections, 15 runs: 3 to 4 s each on 4 vCPUs (AMD EPYC), summing to 56 s.", "Its runs, timed or not, include those on the perfect crystal, and any on an element, but not those behind its hull of competing phases."]}}